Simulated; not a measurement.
{"formula": "PdSe2", "space_group": "Pa-3", "property": "the optical frequencies, with the atoms that move in each", "method": {"name": "lattice dynamics at Γ, starting from the crystal as relaxed in PBEsol", "program": "our DFT code", "run_in": "PBEsol", "as_run": ["Our DFT code calculated the vibrations at Γ by perturbation theory in PBEsol, for the relaxed crystal."], "in_general": "The harmonic frequencies at the zone centre of the primitive cell are calculated in the ground state's own method and magnetic order, for a metal or an insulator. They leave out the longitudinal shift, anharmonicity and the rest of the zone, so they can't show that a crystal is stable. Against 15 or more crystals' measurements, r²SCAN's and HSE06's highest frequency was typically 2 or 3% off, more if soft. Our DFT code gives the force constants, or VASP the forces on displaced atoms, from which our own scripts take them. The scripts impose the crystal's symmetry and the acoustic sum rule, and find the modes."}, "notes": ["Our DFT code calculated the vibrations at Γ by perturbation theory in PBEsol, for the relaxed crystal."], "structure": {"cell": {"a": 6.151}, "sites": [["Pd", "4a", 0, 0, 0], ["Se", "8c", 0.3851, 0.3851, 0.3851]], "relaxed_in": "PBEsol", "starting_structure": "a measured one from the Crystallography Open Database"}, "values": {"lowest_optical_vibration_at_Γ_in_cm⁻¹": 61, "highest_vibration_at_Γ_without_the_longitudinal_shift_in_cm⁻¹": 196}, "notes_on_the_results": {"notes": ["Optical vibrations at Γ in cm⁻¹, each with the element that has the largest share of its kinetic energy: 61 (×3, 70% Se), 76 (×3, 70% Pd), 77 (×2, 56% Pd), 78 (72% Se), 130 (×3, 100% Se), 142 (×2, 100% Se), 147 (72% Pd), 148 (×3, 80% Pd), 148 (100% Se), 158 (×3, 50% Pd), 176 (×3, 100% Se), 177 (×2, 56% Se), 184 (×3, 70% Se), 196 (×3, 100% Se).", "Each element's frequency in cm⁻¹, if one of its atoms moved in every primitive cell, all in step, with the other atoms held, as a root mean square over sites and directions: Pd 125 and Se 145. The root mean square of all the frequencies at Γ, with the three acoustic ones as zero, is 139 cm⁻¹."]}, "run_times": {"this_calculation": ["Our DFT code, PBEsol DFPT Γ-point phonons with their ground state (12 atoms, 360 k-points): 10 min on 16 vCPUs (AMD EPYC)."]}}